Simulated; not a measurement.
{"material": "amorphous Al₆₉Zr₁₄Si₁₁Ta₆ oxide", "family": "amorphous high-κ oxides", "design": {"base": "Al", "second": "Zr", "second_percent": 14, "third": "Ta", "third_percent": 6, "fourth": "Si", "fourth_percent": 11, "nitrogen": 0}, "nominal_atomic_percent": {"Al": 25.7, "O": 62.76, "Si": 4.1, "Ta": 2.23, "Zr": 5.21}, "method": "One cell of this glass, which learned potentials quenched from the melt and DFT then relaxed. One cell's values scatter about the glass's. Springs kept the hot anions from pairing. So fast a quench leaves more disorder than a real glass has, and the composition may really crystallise or unmix. VASP then calculated the cells in r²SCAN+rVV10 at one k-point, without spin. A cell counts as relaxed if no force is over 0.15 eV/Å. A learned potential proposes how the ions follow a strain or a field, and directions in which it slides are pinned. That can leave one cell's modulus a fifth too high. The moduli are Voigt's averages, an upper bound. Neighbours are counted within 1.32 times the cation's usual distance to its three nearest anions, and their means are over the cations. The mean bond length averages each kind of bond's median. The formation energy is from the elements' crystals and molecules, whose runs had their own cutoff and k-meshes, with no correction. The electrons' responses are plain r²SCAN's. The spectrum is of independent electrons on a finer mesh, with the empty bands raised by HSE06's shift. Tauc's line is fitted where α is 30,000 to 200,000 per cm, and no gap is given where it ends well below the cells' lowest transitions. The index is at 633 nm, from ε∞ in a finite field, with that spectrum's dispersion.", "check_against_measurements": {"summary": "Against measurements on dense films and bulk glasses of oxides and oxynitrides, this method's mean error, and its root-mean-square error in a change, were: density 1% low and 5% (45 cases); Young's modulus 18% low and 21% (29 cases); index 1% high and 3% (34 cases); dielectric constant κ 3% low and 37% (76 cases); Tauc gap 13% low and 23% (31 cases, and 1 with no value). Over amorphous materials of all sorts, they were 1% high and 2% for 50 bond lengths, and 1% high and 13% for 53 coordination numbers. No formation energy or thermal conductivity was compared.", "properties": {"density": {"bar": "met", "least_change_taken_as_resolved": "12%"}, "Young's modulus": {"bar": "missed, with an error in a change of 21% (23% among films), against a bar of 11% and 64% for predicting no change", "least_change_taken_as_resolved": "26%"}, "refractive index": {"bar": "missed, with an error in a change of 4.1% among films, against a bar of 3.5% and 19% for predicting no change", "least_change_taken_as_resolved": "7%"}, "dielectric constant κ": {"bar": "missed, with an error in a change of 37% (45% among films), against a bar of 15% and 90% for predicting no change", "least_change_taken_as_resolved": "57%"}, "Tauc gap": {"bar": "missed, with an error in a change of 23%, against a bar of 9% and 39% for predicting no change", "least_change_taken_as_resolved": "26%"}, "mean bond length": {"bar": "missed, with an error in a change of 2.7% among films, against a bar of 2% and 22% for predicting no change", "least_change_taken_as_resolved": "4%"}, "mean coordination number": {"bar": "missed, with an error in a change of 13% (15% among films), against a bar of 10% and 69% for predicting no change", "least_change_taken_as_resolved": "17%"}}}, "atoms_in_the_cell": {"Al": 26, "O": 62, "Si": 4, "Ta": 2, "Zr": 5}, "density_g_per_cm3": 3.909, "youngs_modulus_gpa": 149.712, "mean_coordination": 4.973, "mean_bond_length_angstrom": 1.871, "formation_energy_ev_per_atom": -3.24, "static_dielectric_constant": 10.292, "refractive_index": 1.78, "tauc_gap_ev": 5.16, "bulk_modulus_gpa": 116.529, "shear_modulus_gpa": 58.214, "electronic_dielectric_constant": 3.105, "hse06_gap_between_levels_at_gamma_ev": 5.18, "failures": [], "structure_from_the_learned_potential": {"cubic_cell_side_angstrom": 10.387, "positions_angstrom": {"Al": [[8.936, 1.679, 4.369], [8.764, 4.702, 7.857], [5.979, 8.629, 1.26], [0.198, 0.239, 2.249], [0.695, 4.357, 4.106], [2.562, 5.001, 2.252], [8.332, 7.32, 1.804], [1.458, 1.531, 4.615], [2.753, 1.929, 1.976], [5.007, 0.993, 0.203], [8.116, 2.075, 7.346], [3.316, 5.861, 5.13], [3.659, 8.181, 3.347], [0.228, 3.376, 1.188], [0.443, 6.156, 6.731], [5.61, 0.23, 7.825], [2.545, 7.334, 8.305], [3.836, 6.955, 0.396], [0.874, 7.516, 2.147], [6.011, 6.075, 3.061], [4.92, 3.885, 0.917], [4.005, 0.872, 4.986], [9.905, 7.029, 9.539], [8.015, 4.704, 0.486], [2.426, 9.58, 0.421], [3.999, 4.638, 8.018]], "O": [[3.196, 3.545, 1.492], [7.68, 8.278, 0.428], [4.704, 5.579, 1.598], [4.455, 6.757, 4.068], [5.66, 4.042, 8.007], [8.992, 0.572, 2.952], [0.988, 1.855, 1.816], [0.776, 2.008, 8.768], [2.734, 8.841, 7.278], [0.846, 6.779, 8.436], [5.478, 7.652, 10.1], [2.943, 1.733, 3.673], [6.639, 7.742, 2.634], [2.468, 4.744, 4.066], [7.205, 6.196, 4.657], [7.662, 2.548, 3.514], [2.281, 6.517, 1.442], [8.988, 8.243, 8.586], [6.444, 1.747, 7.791], [2.624, 3.587, 8.084], [6.738, 9.303, 7.981], [8.125, 3.274, 8.762], [6.791, 1.634, 10.142], [8.61, 5.739, 9.46], [8.865, 3.244, 1.085], [4.436, 0.296, 6.61], [7.677, 5.653, 1.909], [0.719, 4.546, 2.378], [9.063, 0.699, 8.384], [2.474, 1.433, 6.012], [6.091, 0.013, 1.363], [7.911, 3.721, 6.42], [6.504, 6.508, 7.622], [0.816, 4.138, 10.132], [1.175, 9.262, 1.65], [5.432, 1.81, 4.634], [3.563, 9.561, 4.436], [0.806, 0.006, 4.062], [3.6, 6.018, 9.037], [4.71, 2.696, 9.909], [0.119, 2.691, 4.49], [1.914, 7.698, 3.699], [0.015, 7.929, 6.021], [1.265, 10.196, 9.497], [6.44, 4.216, 10.363], [8.911, 6.156, 6.817], [4.15, 8.411, 1.684], [5.691, 2.645, 2.042], [10.373, 5.611, 4.995], [2.223, 6.584, 6.346], [4.315, 5.055, 6.299], [9.596, 0.645, 0.531], [2.823, 8.181, 9.871], [10.006, 7.138, 0.883], [0.154, 4.37, 7.579], [4.393, 0.179, 9.107], [5.765, 4.403, 4.017], [8.592, 1.06, 5.951], [8.089, 8.694, 5.477], [9.539, 7.551, 3.206], [3.365, 0.648, 0.977], [0.705, 10.226, 6.771]], "Si": [[10.297, 0.763, 9.452], [1.141, 3.605, 8.662], [6.344, 2.97, 9.133], [6.051, 2.861, 3.634]], "Ta": [[8.84, 7.075, 4.965], [7.024, 7.735, 8.936]], "Zr": [[7.719, 1.454, 1.507], [1.717, 8.906, 5.407], [2.623, 0.406, 7.769], [6.359, 5.007, 6.175], [9.208, 9.541, 6.936]]}}, "structure_relaxed_by_dft": {"cubic_cell_side_angstrom": 10.368, "positions_angstrom": {"Al": [[8.919, 1.676, 4.362], [8.746, 4.693, 7.832], [5.965, 8.613, 1.257], [0.191, 0.23, 2.244], [0.686, 4.354, 4.098], [2.555, 4.996, 2.25], [8.319, 7.31, 1.805], [1.453, 1.534, 4.605], [2.745, 1.928, 1.97], [5.004, 0.995, 0.204], [8.103, 2.07, 7.335], [3.306, 5.85, 5.12], [3.65, 8.171, 3.34], [0.225, 3.373, 1.183], [0.441, 6.15, 6.716], [5.604, 0.221, 7.813], [2.544, 7.316, 8.278], [3.822, 6.935, 0.387], [0.87, 7.502, 2.149], [6.005, 6.063, 3.053], [4.905, 3.883, 0.904], [3.999, 0.874, 4.981], [9.896, 7.015, 9.527], [8.005, 4.693, 0.48], [2.445, 9.553, 0.432], [3.996, 4.61, 8.007]], "O": [[3.184, 3.543, 1.486], [7.669, 8.275, 0.433], [4.693, 5.575, 1.586], [4.439, 6.744, 4.056], [5.661, 4.033, 7.983], [8.969, 0.557, 2.959], [0.978, 1.852, 1.813], [0.758, 2.005, 8.754], [2.732, 8.819, 7.262], [0.844, 6.765, 8.42], [5.472, 7.637, 10.083], [2.938, 1.725, 3.663], [6.624, 7.729, 2.63], [2.461, 4.729, 4.06], [7.185, 6.19, 4.651], [7.649, 2.545, 3.504], [2.276, 6.508, 1.44], [8.983, 8.231, 8.582], [6.431, 1.741, 7.772], [2.623, 3.556, 8.062], [6.75, 9.292, 7.95], [8.118, 3.268, 8.748], [6.773, 1.622, 10.119], [8.593, 5.731, 9.437], [8.848, 3.23, 1.071], [4.424, 0.301, 6.606], [7.664, 5.641, 1.905], [0.708, 4.545, 2.371], [9.037, 0.695, 8.382], [2.457, 1.421, 6.005], [6.079, 0.013, 1.369], [7.897, 3.717, 6.405], [6.488, 6.5, 7.606], [0.824, 4.139, 10.115], [1.178, 9.243, 1.65], [5.424, 1.811, 4.63], [3.554, 9.55, 4.427], [0.796, 0.01, 4.064], [3.596, 5.995, 9.018], [4.693, 2.696, 9.879], [0.111, 2.689, 4.477], [1.91, 7.683, 3.696], [0.011, 7.919, 6.014], [1.273, 10.185, 9.496], [6.429, 4.212, 10.342], [8.894, 6.151, 6.804], [4.134, 8.405, 1.674], [5.674, 2.638, 2.027], [10.356, 5.614, 4.982], [2.218, 6.562, 6.343], [4.3, 5.03, 6.285], [9.57, 0.625, 0.543], [2.819, 8.162, 9.842], [9.99, 7.114, 0.885], [0.159, 4.365, 7.554], [4.399, 0.154, 9.103], [5.751, 4.401, 3.996], [8.585, 1.062, 5.945], [8.069, 8.699, 5.455], [9.526, 7.553, 3.195], [3.362, 0.652, 0.977], [0.705, 10.207, 6.787]], "Si": [[10.276, 0.754, 9.443], [1.138, 3.597, 8.642], [6.338, 2.962, 9.113], [6.038, 2.856, 3.617]], "Ta": [[8.82, 7.071, 4.954], [7.022, 7.722, 8.918]], "Zr": [[7.704, 1.433, 1.508], [1.716, 8.899, 5.403], [2.621, 0.41, 7.768], [6.335, 4.999, 6.156], [9.182, 9.533, 6.928]]}}, "run_times": ["melt and quench on the learned potential PET-MAD-S 1.6 (with VASP's single points, to correct its pressure), 6 runs (99 to 102 atoms): 5,661 to 11,420 s each on 4 vCPUs (AMD EPYC, Intel Xeon).", "r²SCAN+rVV10 relaxation in VASP, 6 runs (99 to 102 atoms): 194 to 878 s each on 16 vCPUs (AMD EPYC, Intel Xeon).", "r²SCAN response to a field in VASP, 4 runs (99 to 102 atoms): 740 to 1,770 s each on 16 vCPUs (AMD EPYC, Intel Xeon).", "r²SCAN+rVV10 force constants in VASP, 4 runs (99 to 102 atoms): 330 to 598 s each on 16 vCPUs (AMD EPYC, Intel Xeon).", "r²SCAN+rVV10 elastic constants in VASP, 6 runs (99 to 102 atoms): 740 to 987 s each on 16 vCPUs (AMD EPYC, Intel Xeon).", "HSE06 levels in VASP, 4 runs (99 to 102 atoms): 170 to 250 s each on 16 vCPUs (AMD EPYC, Intel Xeon).", "r²SCAN optical spectrum in VASP, 4 runs (99 to 102 atoms): 388 to 690 s each on 16 vCPUs (AMD EPYC, Intel Xeon)."]}